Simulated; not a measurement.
{"material": "amorphous SiO₂/largely crystalline HfO₂ with an oxide layer of 50% Ac and 50% Zr", "family": "dipole layers between amorphous silica and largely crystalline hafnia", "design": {"dopant": "Zr", "codopant": "Ac", "share": 50}, "added_cations_1e14_per_cm2": {"Ac": 3.63, "Zr": 3.63}, "method": "Learned potentials made this structure. NEP89 quenched the two films, and PET-MAD relaxed them, and then, with every mass set to 25 u, melted the middle of the stack at 5000 K, held it at 3200 K for 4.5 ps, cooled it to 1400 K in 9 ps and then to 100 K, and relaxed it. r²SCAN at 500 eV (PAW, Γ point, dipole correction) then relaxed it for up to 12 steps, towards 0.12 eV/Å. Atoms tagged 0 stayed where the potentials put them, and those tagged 2 moved as one body. The undoped stacks' and crystalline oxides' values were calculated beforehand in the DFT code, with the same PAW files. A threshold shift is the vacuum step of a blank, which is the same stack with a layer of HfO₂, less this stack's.", "check_against_measurements": "This method missed its check: for six elements, differences between mean shifts were 0.32 V off, where 0.25 was allowed and predicting no change gives 0.44. That supports a large change's direction, and not its size. The other quantities are unchecked. No measured shift was compared for Ac. No measured shift was compared for Zr.", "limits": "There is no silicon channel, gate metal or fixed charge, and the layer was put at the interface by hand. The potentials have no explicit long-range electrostatics. PET-MAD's energies favour large dipoles more than r²SCAN's do, so it probably exaggerates differences between layers. The slab's free faces can set its gap. The melt's height is fixed by an assumed volume for each oxide, which the added thickness mostly repeats.", "note": "This is one small glass. Its step scatters from glass to glass by 0.6 to 1.2 V, depending on the layer, so only the mean of many is a prediction. A state's shares are as the DFT code divides it among the atoms, and another division would give other shares.", "zero_of_the_shifts": "The blank only adds HfO₂ to HfO₂, which should shift nothing, yet its vacuum step lies 0.26 ± 0.05 V from that of the stack with no layer, for an unknown cause. So the zero of these shifts is unsure by about that much, and those from the blank were mostly more negative than the measured ones.", "threshold_shift_of_all_cells_V": {"mean": -0.488, "standard_error": 0.071, "cells": 126, "mean_from_the_stack_with_no_layer": -0.225}, "r2SCAN": {"vacuum_step_hafnia_less_silica_eV": -1.139, "slab_gap_eV": 3.847, "highest_filled_state_shares": {"Si": 0.03, "O": 0.93, "Hf": 0.0, "Zr": 0.01, "Ac": 0.03}, "lowest_empty_state_shares": {"Si": 0.0, "O": 0.32, "Hf": 0.1, "Zr": 0.58, "Ac": 0.0}, "threshold_shift_V": -0.774, "largest_force_left_eV_per_angstrom": 0.078, "dopants": {"Ac": {"effective_coordination_number": 5.0, "oxygen_bond_angstrom": 2.508, "share_of_its_oxygens_on_Si": 0.43, "share_of_its_oxygens_on_Hf": 0.67}, "Zr": {"effective_coordination_number": 4.98, "oxygen_bond_angstrom": 2.075, "share_of_its_oxygens_on_Si": 0.47, "share_of_its_oxygens_on_Hf": 0.53}}, "Si_O_Si_bridges": 40, "oxygens_on_one_Si": 16, "O_O_bonds": 0}, "structure_from_the_learned_potentials": {"cell_angstrom": [10.5, 10.5, 30.0], "elements": "Si Si O O O O Si Si O Si Si Si O O Si O O O O O Si Si Si O Si Si O O Si Si O Si O O O O O Si Si O O O O O O O O O O O Si O Si O O O Si O O O Si O O O O O O O O Si Si O O O O O O O O Hf Hf O Hf Hf O O Hf O O Hf Hf O O O Hf O O O O O O O Hf O O Hf Hf Hf Hf O O Hf Hf O O O Hf Hf O O O O O O Hf O O Hf Hf O O O O Hf O O Hf O O O Hf O Hf O Zr O O O O O O Ac O O Ac Zr O O O Ac Zr Ac Zr O O O", "tags": "0101000101110111110101010110000011101111000110111011010110100001100110101222221122222221122112121212111111122221122122211121221212122111112211111111111111111111111111", "positions_angstrom": [[0.085, 1.847, 6.466], [1.444, 8.63, 9.548], [5.733, 1.923, 9.128], [2.651, 2.359, 12.065], [9.48, 2.924, 5.834], [9.494, 8.159, 6.406], [8.336, 3.964, 6.461], [3.984, 1.418, 12.395], [6.788, 7.422, 6.176], [2.858, 3.835, 11.32], [6.972, 1.538, 10.066], [4.286, 10.148, 14.79], [6.843, 3.628, 5.887], [2.438, 9.872, 9.922], [3.782, 9.524, 10.762], [3.694, 4.599, 12.487], [8.132, 9.561, 12.923], [9.661, 0.378, 11.334], [8.656, 5.58, 6.357], [7.568, 6.913, 13.626], [0.212, 9.227, 6.757], [10.388, 4.763, 11.009], [4.4, 2.756, 8.733], [10.016, 4.549, 12.551], [8.275, 7.118, 6.838], [8.395, 7.03, 10.049], [8.637, 8.504, 10.605], [4.267, 8.167, 5.394], [3.259, 9.254, 6.145], [3.869, 7.798, 8.513], [1.657, 8.867, 6.033], [5.261, 3.991, 6.148], [7.004, 2.8, 11.089], [9.695, 6.029, 10.254], [0.305, 7.641, 14.482], [4.216, 2.88, 5.523], [4.41, 0.499, 11.148], [0.064, 9.092, 15.224], [6.652, 6.156, 12.501], [3.722, 3.464, 10.017], [1.594, 2.156, 5.917], [10.28, 0.24, 6.27], [2.362, 7.375, 8.941], [4.609, 8.386, 9.894], [0.586, 10.044, 13.964], [8.092, 7.309, 8.458], [8.341, 1.499, 9.242], [5.829, 10.045, 14.405], [5.212, 2.364, 12.96], [3.715, 9.208, 7.715], [6.764, 2.981, 12.666], [7.204, 6.36, 10.979], [5.203, 6.975, 6.073], [6.659, 4.588, 12.967], [8.313, 3.641, 8.042], [9.717, 6.874, 18.183], [8.4, 9.907, 11.362], [0.012, 2.103, 8.067], [0.803, 8.202, 10.978], [4.516, 6.73, 7.513], [3.172, 1.799, 6.194], [5.078, 5.465, 5.448], [3.427, 1.845, 7.805], [1.523, 4.625, 10.904], [9.875, 3.402, 10.28], [3.462, 0.288, 5.637], [4.916, 3.97, 7.76], [6.205, 2.856, 16.076], [7.006, 0.097, 10.808], [9.313, 2.744, 8.935], [3.772, 6.043, 13.273], [0.502, 9.185, 8.375], [3.618, 8.673, 14.948], [4.327, 4.269, 22.793], [1.85, 2.514, 24.551], [4.659, 6.019, 24.604], [9.909, 2.512, 24.605], [1.85, 6.016, 24.551], [7.729, 8.066, 18.901], [7.105, 3.332, 17.688], [3.216, 9.516, 23.078], [7.099, 9.518, 24.549], [5.804, 7.765, 24.179], [0.552, 4.261, 24.18], [4.326, 0.767, 22.794], [1.799, 7.767, 22.592], [0.552, 7.762, 24.179], [3.096, 6.556, 17.94], [7.459, 1.485, 18.591], [0.555, 0.762, 24.18], [8.467, 9.515, 23.077], [6.256, 7.806, 16.208], [2.857, 0.695, 18.928], [9.579, 0.763, 22.793], [4.333, 5.115, 18.983], [7.049, 7.762, 22.592], [7.913, 2.29, 13.487], [1.85, 9.514, 24.551], [10.46, 10.177, 19.916], [7.101, 6.018, 24.552], [10.052, 3.03, 15.209], [2.452, 4.178, 18.59], [9.383, 1.412, 19.302], [2.317, 6.638, 13.031], [3.656, 8.95, 17.68], [3.454, 8.264, 19.495], [8.868, 4.493, 20.178], [3.215, 6.018, 23.078], [5.802, 0.765, 24.18], [4.658, 9.515, 24.604], [7.097, 2.514, 24.549], [1.882, 3.922, 20.526], [4.278, 7.34, 16.366], [9.91, 6.013, 24.602], [1.799, 4.265, 22.594], [5.13, 6.953, 19.668], [8.466, 2.512, 23.079], [8.466, 6.013, 23.077], [4.656, 2.519, 24.606], [1.026, 9.355, 16.488], [3.151, 2.368, 20.976], [7.294, 5.016, 19.054], [9.577, 4.261, 22.794], [8.411, 2.628, 20.858], [3.216, 2.518, 23.077], [7.049, 0.764, 22.593], [0.524, 2.336, 20.322], [5.801, 4.266, 24.181], [0.428, 3.067, 16.891], [7.046, 4.267, 22.595], [5.315, 3.323, 18.83], [1.799, 0.768, 22.593], [9.577, 7.764, 22.79], [1.103, 6.068, 18.307], [8.616, 6.381, 20.924], [3.199, 5.536, 20.72], [2.289, 0.288, 17.114], [1.325, 7.79, 19.474], [4.328, 7.767, 22.791], [9.909, 9.513, 24.604], [1.691, 0.623, 20.518], [2.139, 2.213, 16.297], [6.628, 8.112, 20.561], [2.877, 9.532, 20.989], [7.294, 6.53, 17.577], [0.213, 1.224, 17.764], [5.367, 5.646, 17.278], [5.131, 6.728, 12.672], [3.492, 0.629, 13.708], [9.282, 3.364, 18.36], [3.303, 8.959, 12.186], [10.151, 1.809, 13.045], [0.308, 5.09, 19.931], [3.978, 5.806, 14.888], [9.592, 5.45, 14.71], [1.505, 8.42, 12.806], [8.284, 9.304, 20.966], [8.982, 9.171, 15.613], [0.725, 5.087, 16.597], [4.165, 3.172, 15.376], [9.703, 8.108, 19.864], [5.568, 1.337, 20.311], [7.352, 8.793, 14.515], [8.008, 5.057, 16.499], [5.313, 9.483, 20.16], [4.05, 0.56, 16.107]]}, "structure_after_r2SCAN": {"cell_angstrom": [10.5, 10.5, 30.0], "elements": "Si Si O O O O Si Si O Si Si Si O O Si O O O O O Si Si Si O Si Si O O Si Si O Si O O O O O Si Si O O O O O O O O O O O Si O Si O O O Si O O O Si O O O O O O O O Si Si O O O O O O O O Hf Hf O Hf Hf O O Hf O O Hf Hf O O O Hf O O O O O O O Hf O O Hf Hf Hf Hf O O Hf Hf O O O Hf Hf O O O O O O Hf O O Hf Hf O O O O Hf O O Hf O O O Hf O Hf O Zr O O O O O O Ac O O Ac Zr O O O Ac Zr Ac Zr O O O", "tags": "0101000101110111110101010110000011101111000110111011010110100001100110101222221122222221122112121212111111122221122122211121221212122111112211111111111111111111111111", "positions_angstrom": [[0.085, 1.847, 6.466], [1.435, 8.62, 9.558], [5.733, 1.923, 9.128], [2.617, 2.292, 12.0], [9.48, 2.924, 5.834], [9.494, 8.159, 6.406], [8.336, 3.964, 6.461], [3.954, 1.373, 12.377], [6.788, 7.422, 6.176], [2.831, 3.789, 11.312], [6.98, 1.491, 10.036], [4.183, 10.119, 14.813], [6.843, 3.628, 5.887], [2.442, 9.851, 9.935], [3.782, 9.484, 10.775], [3.603, 4.508, 12.558], [8.017, 9.552, 12.925], [9.625, 0.317, 11.341], [8.656, 5.58, 6.357], [7.474, 6.888, 13.587], [0.212, 9.227, 6.757], [10.39, 4.731, 11.014], [4.4, 2.756, 8.733], [10.059, 4.506, 12.561], [8.275, 7.118, 6.838], [8.376, 6.981, 10.049], [8.618, 8.427, 10.662], [4.267, 8.167, 5.394], [3.259, 9.254, 6.145], [3.869, 7.798, 8.513], [1.657, 8.867, 6.033], [5.261, 3.991, 6.148], [7.031, 2.718, 11.097], [9.678, 5.986, 10.254], [0.33, 7.579, 14.53], [4.216, 2.88, 5.523], [4.424, 0.45, 11.153], [0.008, 9.028, 15.227], [6.587, 6.107, 12.455], [3.754, 3.474, 10.029], [1.594, 2.156, 5.917], [10.28, 0.24, 6.27], [2.362, 7.375, 8.941], [4.611, 8.36, 9.895], [0.51, 9.987, 13.971], [8.092, 7.309, 8.458], [8.345, 1.484, 9.202], [5.729, 10.025, 14.443], [5.18, 2.319, 12.927], [3.715, 9.208, 7.715], [6.731, 2.932, 12.658], [7.158, 6.298, 10.936], [5.203, 6.975, 6.073], [6.598, 4.544, 12.914], [8.313, 3.641, 8.042], [9.549, 6.89, 18.285], [8.363, 9.855, 11.368], [0.012, 2.103, 8.067], [0.802, 8.183, 10.983], [4.516, 6.73, 7.513], [3.172, 1.799, 6.194], [5.078, 5.465, 5.448], [3.427, 1.845, 7.805], [1.524, 4.6, 10.847], [9.861, 3.371, 10.292], [3.462, 0.288, 5.637], [4.916, 3.97, 7.76], [6.097, 2.85, 16.142], [6.997, 0.027, 10.725], [9.313, 2.744, 8.935], [3.718, 5.992, 13.275], [0.502, 9.185, 8.375], [3.512, 8.647, 14.956], [4.102, 4.249, 22.878], [1.626, 2.494, 24.636], [4.435, 5.998, 24.69], [9.684, 2.491, 24.691], [1.626, 5.996, 24.637], [7.547, 8.065, 18.97], [6.955, 3.327, 17.761], [2.992, 9.495, 23.163], [6.874, 9.497, 24.635], [5.58, 7.744, 24.265], [0.328, 4.241, 24.266], [4.102, 0.746, 22.879], [1.574, 7.746, 22.677], [0.327, 7.742, 24.264], [2.938, 6.547, 17.981], [7.31, 1.48, 18.653], [0.33, 0.742, 24.266], [8.243, 9.494, 23.163], [6.162, 7.762, 16.19], [2.716, 0.605, 19.007], [9.354, 0.743, 22.878], [4.146, 5.121, 19.04], [6.825, 7.742, 22.678], [7.853, 2.287, 13.546], [1.626, 9.494, 24.636], [10.276, 10.18, 19.989], [6.876, 5.997, 24.637], [10.04, 3.034, 15.252], [2.25, 4.185, 18.686], [9.233, 1.428, 19.357], [2.278, 6.597, 13.002], [3.569, 8.919, 17.709], [3.312, 8.292, 19.549], [8.692, 4.495, 20.247], [2.991, 5.998, 23.163], [5.577, 0.745, 24.265], [4.434, 9.495, 24.69], [6.872, 2.494, 24.635], [1.69, 3.916, 20.608], [4.177, 7.316, 16.404], [9.685, 5.992, 24.688], [1.574, 4.245, 22.68], [4.925, 6.918, 19.802], [8.241, 2.492, 23.164], [8.242, 5.993, 23.163], [4.432, 2.498, 24.691], [0.922, 9.375, 16.51], [2.943, 2.337, 21.055], [7.156, 5.032, 19.092], [9.352, 4.241, 22.879], [8.224, 2.634, 20.93], [2.992, 2.497, 23.163], [6.824, 0.744, 22.679], [0.343, 2.329, 20.411], [5.577, 4.246, 24.266], [0.335, 3.094, 16.97], [6.822, 4.246, 22.68], [5.159, 3.344, 18.889], [1.575, 0.747, 22.678], [9.353, 7.744, 22.876], [0.942, 6.085, 18.406], [8.367, 6.365, 21.016], [3.006, 5.51, 20.81], [2.161, 0.307, 17.163], [1.171, 7.822, 19.528], [4.103, 7.747, 22.876], [9.684, 9.492, 24.69], [1.525, 0.614, 20.591], [2.056, 2.243, 16.402], [6.453, 8.032, 20.633], [2.691, 9.525, 21.081], [7.2, 6.528, 17.599], [0.098, 1.239, 17.841], [5.236, 5.699, 17.381], [5.053, 6.655, 12.6], [3.433, 0.624, 13.708], [9.138, 3.368, 18.434], [3.298, 8.928, 12.199], [10.104, 1.771, 13.073], [0.124, 5.11, 20.045], [3.932, 5.797, 14.891], [9.489, 5.43, 14.717], [1.495, 8.392, 12.828], [8.092, 9.268, 21.054], [8.913, 9.026, 15.597], [0.558, 5.12, 16.7], [4.068, 3.118, 15.314], [9.516, 8.137, 19.935], [5.386, 1.299, 20.368], [7.251, 8.758, 14.512], [7.898, 5.051, 16.54], [5.136, 9.423, 20.247], [3.91, 0.532, 16.125]]}, "run_times": ["melt and quench of 2 cells with the learned potential PET-MAD, 64 runs (166 atoms): 3,029 to 5,940 s each on 4 vCPUs (AMD EPYC, Intel Xeon).", "r²SCAN relaxation, 128 runs (166 atoms): 300 to 3,095 s each on 16 vCPUs (AMD EPYC, Intel Xeon).", "HSE06 single point, 4 runs (166 atoms): 790 to 1,558 s each on 16 vCPUs (AMD EPYC, Intel Xeon)."]}